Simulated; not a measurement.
{"formula": "Na4SrGe2Se6", "space_group": "C2", "property": "refractive index and optical absorption", "method": {"name": "r²SCAN+rVV10 by independent particles, moved to HSE06's gap, without excitons, local fields, phonons or spin–orbit coupling", "program": "dft", "known_error": "In our tests on 54 crystals with direct gaps over 1.2 eV, it missed the refractive index measured below the gap by 3% on average, while Abbe numbers were about a quarter too high, and absorption near the edge was often only half the measured."}, "notes": ["The onsets share the error of HSE06's gap. In our tests on 150 semiconductors to which it gave 1 to 4 eV, HSE06 missed the measured gap by 0.3 eV on average, and was up to about 1 eV too narrow in ionic ones.", "Coordinates of k are in the reciprocal axes of the conventional cell.", "The remaining notes are on the crystal's structure and ground state.", "The gap in r²SCAN+rVV10 is typically 20 to 30% too narrow, by our tests."], "values": {"refractive_index_at_long_wavelengths": 2.26, "electronic_permittivity": 5.12, "refractive_index_at_589_nm": 2.4, "refractive_index_at_589_nm_by_polarisation": {"perpendicular to the ab plane": 2.32, "along a": 2.44, "along b": 2.44}, "birefringence_at_long_wavelengths": 0.122, "birefringence_at_589_nm": 0.119, "abbe_number": 11, "onset_of_direct_absorption_at_1_per_μm_eV": 3.29, "onset_above_band_gap_eV": 0.21, "onset_of_direct_absorption_at_10_per_μm_eV": 3.38, "direct_absorption_at_589_nm_per_μm": 0, "efficiency_of_an_ideal_solar_cell_0.5_μm_thick_by_direct_absorption_percent": 2.2}, "structure": {"cell": {"a": 7.118, "b": 12.289, "c": 7.959, "beta": 107.31}, "sites": [["Na", "2a", 0, 0, 0], ["Na", "2a", 0, 0.3291, 0], ["Na", "2a", 0, 0.6544, 0], ["Na", "2b", 0, 0.1616, 0.5], ["Sr", "2b", 0, 0.4937, 0.5], ["Ge", "4c", 0.0517, 0.8276, 0.6594], ["Se", "4c", 0.2324, 0.8248, 0.2466], ["Se", "4c", 0.2377, 0.9878, 0.752], ["Se", "4c", 0.246, 0.6705, 0.7526]], "relaxed_in": "r²SCAN+rVV10", "starting_structure": "a guess, made by putting other elements into another crystal's structure, and relaxing or resizing it with learned potentials"}, "ground_state": {"method": "r²SCAN+rVV10", "program": "dft", "energy_above_hull_meV_per_atom": 0, "magnetic_order": "none"}, "notes_on_the_results": {"notes": ["Every transition is moved up by 0.58 eV, which makes the least direct gap 3.27 eV, as in HSE06. The band gap in HSE06 is 3.07 eV, and without phonons nothing is absorbed between the two.", "The transition across r²SCAN+rVV10's least direct gap, at a point near k = (0.63, 0, −0.04), is weak: its Kane energy 2|p|²/m is 0.12 eV, as a mean over polarisations. The first transition at that point whose mean Kane energy is 1 eV or more lies 0.99 eV higher.", "Some polarisation reaches 1 per μm at 3.27 eV, and at 3.40 eV all of them do, a spread of 0.13 eV. The first polarisation lies perpendicular to the ab plane and the last along a, 90° apart.", "Up to 10 eV, the mean ε₂, smoothed by 0.1 eV, has peaks of 3.1 at 3.6 eV, 6.2 at 4.6 eV and 8.8 at 6.1 eV.", "Sunlight (AM1.5G) offers 1.5 mA/cm² above the band gap of 3.07 eV, of which a film 500 nm thick on a mirror, with no reflection at its front, absorbs 0.9 by direct transitions. With only the radiative loss of a perfect absorber with that gap, a film's efficiency would be 2.2%."]}, "run_times": {"this_property": ["HSE06 single point with band energies (13 atoms, 30 k-points, bands at 8 k-points): 51 s on 16 vCPUs (Intel Xeon).", "r²SCAN+rVV10 single point with independent-particle optics (13 atoms, 60 k-points, 30-point k-mesh for the optics, 151 bands, k·p interpolation between the k-points): 3.4 min on 4 vCPUs (Intel Xeon).", "r²SCAN+rVV10 single point with independent-particle optics (13 atoms, 60 k-points, 1 k-point for the optics, 32 empty bands): 1.9 min on 4 vCPUs (Intel Xeon).", "Together these used 35 vCPU-minutes."]}}